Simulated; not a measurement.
{"formula": "NaAmIrH6", "space_group": "F-43m", "property": "band gap", "method": {"name": "HSE06, without phonons or spin–orbit coupling", "program": "our DFT code", "known_error": "We have no test on such magnets, and in our tests on four magnetic dioxides of actinides HSE06 missed the measured gap by 0.3 eV on average."}, "notes": ["With americium this gap may depend on the code: in our one test, of its diiodide, VASP's was 0.4 eV narrower than our DFT code's.", "Spin–orbit coupling, which is left out, splits the 5f bands of americium, and may change this gap markedly.", "HSE06 with spin–orbit coupling isn't set up here for magnets.", "The remaining notes are on the crystal's structure and ground state.", "Nearly all the compounds of Am from which the hull is built are copies of like elements' compounds, so a missing competing phase is likelier than usual.", "A partly filled 5f shell has several states in r²SCAN, and a calculation can end in one that is up to 0.1 eV per atom above the lowest, with another gap and another ranking of the magnetic orders. In our tests against measurement, r²SCAN bound trivalent americium too weakly, by about 0.8 eV for each Am atom, and tetravalent by 0.4. So it can make americium divalent where it really isn't.", "The ground state's moments on americium are the spins alone, without the orbital moments that spin–orbit coupling brings. In trivalent americium, the usual kind, the orbital moment cancels the spin, so americium may really have no moment.", "r²SCAN puts the filled 5f levels of americium too high and the empty ones too low, so the real gap may be much wider than r²SCAN's.", "r²SCAN can choose the wrong magnetic order, or give one to a crystal that really has none."], "structure": {"cell": {"a": 7.353}, "sites": [["Na", "4a", 0, 0, 0], ["Am", "4b", 0.5, 0.5, 0.5], ["Ir", "4c", 0.25, 0.25, 0.25], ["H", "24g", 0.0219, 0.25, 0.25]], "relaxed_in": "r²SCAN", "starting_structure": "a calculated one, made by putting other elements into a structure from the Materials Project or the Crystallography Open Database, with its cell estimated from like compounds, by learned potentials and a fit to DFT's volumes"}, "values": {"band_gap_eV": 1.22, "gap_type": "direct", "valence_top_at": "X", "conduction_bottom_at": "X", "least_direct_gap_eV": 1.22, "band_gap_with_spin_orbit_eV": null}, "ground_state": {"method": "r²SCAN", "program": "our DFT code", "energy_above_hull_meV_per_atom": 0, "band_gap_eV": 0.21, "band_gap_with_spin_orbit_eV": 0.0, "magnetic_order": "ferromagnetic"}, "notes_on_the_results": {"notes": ["Both edges belong to the majority spin.", "The valence bands are as high at W, to within 0.01 eV."]}, "run_times": {"this_property": ["Our DFT code, HSE06 single point, 2 runs (9 atoms, 4×4×4 k-mesh, spin-polarised): 14 s each on 16 vCPUs.", "Our DFT code, PBEsol+U single point (9 atoms, 3×3×3 k-mesh, spin-polarised): 4 s on 4 vCPUs (Intel Xeon).", "Together these used 7.7 vCPU-minutes."]}}